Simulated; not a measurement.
{"formula": "Ba2Ag3ZnBi4", "space_group": "P-4m2", "property": "plasma frequency and Fermi velocity", "method": {"name": "r²SCAN+rVV10", "program": "The DFT code and BoltzTraP2 26.3.1", "known_error": "In our tests on 28 metals, its plasma frequencies missed the measured ones by 13% in the median and were mostly too high, most of all in the magnets Fe and FeSn, at 1.7 and 2.6 times the measured."}, "notes": ["BoltzTraP2 interpolated the bands from 476 irreducible k-points. The sums over the Fermi surface are at 300 K, without spin–orbit coupling. The plasma frequency is Drude's, unscreened. All electrons are taken to have one mean free path λ, which isn't calculated. Correlations that make electrons heavier are left out."], "values": {"plasma_frequency_eV": 3.84, "rms_fermi_velocity_1e5_m_per_s": 10.3, "resistivity_times_mean_free_path_1e-16_ohm_m2": 38.0, "lowest_plasma_frequency_eV": 0.55, "highest_plasma_frequency_eV": 4.69, "resistivity_times_mean_free_path_along_best_axis_1e-16_ohm_m2": 25.7, "resistivity_times_mean_free_path_along_worst_axis_1e-16_ohm_m2": 993}, "structure": {"cell": {"a": 4.935, "c": 11.786}, "sites": [["Ba", "2g", 0, 0.5, 0.2425], ["Ag", "1a", 0, 0, 0], ["Ag", "2g", 0, 0.5, 0.6352], ["Zn", "1b", 0.5, 0.5, 0], ["Bi", "1c", 0.5, 0.5, 0.5], ["Bi", "1d", 0, 0, 0.5], ["Bi", "2g", 0, 0.5, 0.8717]], "relaxed_in": "r²SCAN+rVV10", "starting_structure": "a calculated one from the Alexandria database"}, "ground_state": {"method": "r²SCAN+rVV10", "program": "dft", "energy_above_hull_meV_per_atom": 33, "magnetic_order": "none"}, "notes_on_the_results": {"notes": ["The plasma frequency is 4.69 eV in the ab plane and 0.55 along c, with a root mean square of 3.84. On their own k-mesh, these sums have 0.15 states per eV and atom at the Fermi level.", "The resistivity times λ is 25.7 × 10⁻¹⁶ Ω m² in the ab plane and 993 along c, with a harmonic mean of 38.0.", "The remaining notes are on the crystal's structure and ground state.", "Spin–orbit coupling takes the ground state's density of states at the Fermi level from 0.15 to 0.19 per eV per atom."]}, "run_times": {"this_property": ["r²SCAN+rVV10 single point with band energies, 7 runs (10 atoms, 192 k-points): from 13 s (bands at 40 k-points) to 58 s (bands at 320 k-points) on 16 vCPUs (AMD EPYC), summing to 4.0 min.", "BoltzTraP2, band interpolation and Boltzmann transport, 4 runs (10 atoms, 6 bands): from 7 s (84 irreducible k-points) to 10 s (476 irreducible k-points) on 4 vCPUs (AMD EPYC), summing to 33 s.", "Together these used 67 vCPU-minutes."]}}